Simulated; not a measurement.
{"formula": "UAsSe4", "space_group": "P2/m", "property": "electric field gradients and quadrupole couplings", "method": {"name": "r²SCAN+rVV10", "program": "dft", "known_error": "In our tests on 74 crystals, none a known magnet or with a U, 83 quadrupole couplings lay typically 10% from the measured ones, but small ones can be far off, and in four salts with nearly degenerate d orbitals Fe's Mössbauer splittings were mostly 1.6 to 3 times too large."}, "notes": ["The gradients are for atoms at rest. Vzz is the tensor's principal value of largest size. A coupling is the size of eQVzz/h, for the isotope's tabulated quadrupole moment Q (Stone, IAEA, INDC(NDS)-0833, 2021). A site's number counts its element's sites in the structure's order.", "Spin–orbit coupling is left out, which can move the gradients at and beside U. In our tests it moved some heavy elements' by next to nothing, and Bi's in Bi₂Se₃ by over half.", "The gradients are those of the magnetic state, whose order, uneven filling of the orbitals or slight distortion can give a site a gradient or an asymmetry that the structure's symmetry forbids. Where it makes a site's atoms differ, the largest is given. An NQR line leaves out the hyperfine field of that order, which would split it.", "The remaining notes are on the crystal's structure and ground state.", "A partly filled 5f shell has several states in r²SCAN, and a calculation can end in one that is up to 0.1 eV per atom above the lowest, with another gap and another ranking of the magnetic orders.", "The ground state's moments on uranium are the spins alone, without the orbital moments that spin–orbit coupling brings. The real moments on uranium, and their order, may be quite different, or they may vanish.", "r²SCAN puts the filled 5f levels of uranium too high and the empty ones too low, so the real gap may be much wider than r²SCAN's.", "r²SCAN+rVV10 can choose the wrong magnetic order, or give one to a crystal that really has none."], "caution": "Some of these results are doubtful; see the notes after them.", "structure": {"cell": {"a": 6.076, "b": 3.993, "c": 6.81, "beta": 89.64}, "sites": [["U", "1a", 0, 0, 0], ["As", "1f", 0, 0.5, 0.5], ["Se", "2m", 0.2425, 0, 0.6641], ["Se", "2n", 0.2516, 0.5, 0.1713]], "relaxed_in": "r²SCAN+rVV10", "starting_structure": "a calculated one from the Alexandria database"}, "values": {"sites": {"U": {"Vzz_1e21_V_per_m2": null}, "As": {"Vzz_1e21_V_per_m2": 4.9, "asymmetry": 0.99, "isotope": "75As", "quadrupole_coupling_size_MHz": 36.8, "highest_NQR_line_MHz": 21.2}, "Se1": {"Vzz_1e21_V_per_m2": -18.2, "asymmetry": 0.37}, "Se2": {"Vzz_1e21_V_per_m2": 16.4, "asymmetry": 0.18}}}, "ground_state": {"method": "r²SCAN+rVV10", "program": "dft", "energy_above_hull_meV_per_atom": 104, "magnetic_order": "antiferromagnetic"}, "notes_on_the_results": {"notes": ["In 10²¹ V/m², Vzz comes out as +17.7 (asymmetry 0.25) at U. That isn't given as a value, since the f shell may be partly filled, and this calculation can't be relied on for which of its orbitals are filled.", "By Löwdin's projections, As's p orbital along the axis of Vzz holds 0.83 electrons, and the two across it 0.89 each on average. These counts move charge from anions to cations, so they compare only between sites with like neighbours, and to about 0.03 electron. In our tests an imbalance of under 0.2 electron followed the gradient poorly.", "Where the asymmetry is near 1, Vzz's sign and axis say little."]}, "run_times": {"this_property": ["r²SCAN+rVV10 single point with electric field gradients (12 atoms, 120 k-points, spin-polarised): 45 s on 16 vCPUs (Intel Xeon).", "r²SCAN+rVV10 single point (12 atoms, 120 k-points, spin-polarised): 21 s on 16 vCPUs (AMD EPYC).", "Together these used 18 vCPU-minutes."]}}